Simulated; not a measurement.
{"material": "amorphous Al₀.₆Si₀.₄N₁.₁₃ on Si", "family": "amorphous insulators on silicon, germanium and other cubic channels", "design": {"channel": "Si", "host": "Al", "guest": "Si", "share": 0.4, "nitrogen": 1}, "what": "one cell of amorphous Al₀.₆Si₀.₄N₁.₁₃", "formula": "Al40N76Si27", "method": "Quenched from the melt with the learned potential PET-MAD, which also gave the vibrations, and relaxed with its cell in r²SCAN (our DFT code). The gap with vibrations is from one snapshot, so its difference from the gap at rest is noisy. A gap is at Γ. It passes over one filled level for every 20 anions, and up to as many empty ones that are spread over fewer than ten atoms. The optical permittivity is from r²SCAN in VASP.", "check_against_measurements": {"summary": "This method failed its check, against internal photoemission from one group on 12 channels and photoemission from seven groups on silicon. Between channels, a change in the insulator's conduction edge over the channel's valence edge was 0.68 eV off (root mean square), where 0.5 was allowed and predicting no change gives 0.70. A change of insulator was 0.69 eV off for electrons, against 0.64, and 0.87 for holes, against 0.92. Without silica, both were about twice as far off as predicting no change. Against internal photoemission, the conduction edges of insulators other than silica lay 0.5 eV too low on silicon, on average, and 0.5 eV too high on germanium. Barriers for holes were 0.7 eV too high on average, and Al₂O₃'s and HfO₂'s on silicon 0.9 to 2.3 eV too high. Nine of the alloy channels weren't compared, SiGe among them. The channel's gap, which the barrier for electrons subtracts, is unchecked, as are the density, the permittivity and the bonds.", "properties": {}}, "caveats": ["By our own rule, a cell is partly crystallised if its cations' strongest Bragg peak is over half a perfect crystal's. Glassy ones have 0.15 to 0.4 of it, and some lie between.", "The hybrid's gaps of these glasses can miss those of real films by about 2 eV either way. Silica's is 9.9 eV against a measured 8.9 (Afanas'ev and Stesmans, 2000)."], "quench_ps": 13.8, "partly_crystallised": false, "density_g_cm3": 2.874, "optical_permittivity_zz": 4.051, "gap_ev": {"r2scan": 2.851, "hse06": 3.677, "dielectric_dependent_pbe0": 4.392, "dielectric_dependent_pbe0_with_vibrations": 4.034}, "cations": {"Al": {"anions_around": 4.075, "median_bond_angstrom": 1.898}, "Si": {"anions_around": 3.926, "median_bond_angstrom": 1.741}}, "largest_force_left_ev_angstrom": 0.037, "structure_from_learned_potential": {"lattice_angstrom": [[11.898, 0.0, 0.0], [0.0, 11.898, 0.0], [0.0, 0.0, 11.898]], "sites_fractional": [["N", 0.7713, 0.1232, 0.6739], ["N", 0.8101, 0.5504, 0.9141], ["Si", 0.4352, 0.421, 0.5461], ["Al", 0.0848, 0.4141, 0.099], ["N", 0.2882, 0.6916, 0.4367], ["N", 0.4722, 0.0036, 0.0739], ["Si", 0.0888, 0.4245, 0.8569], ["Al", 0.3448, 0.5537, 0.3671], ["N", 0.4198, 0.9617, 0.7948], ["Al", 0.9131, 0.0633, 0.6387], ["N", 0.6878, 0.8905, 0.4456], ["Si", 0.4738, 0.8826, 0.674], ["N", 0.4152, 0.2301, 0.0051], ["Al", 0.5735, 0.0011, 0.4701], ["N", 0.7339, 0.801, 0.7696], ["Al", 0.9089, 0.7396, 0.3522], ["Al", 0.3029, 0.5698, 0.1148], ["Si", 0.8645, 0.8234, 0.1217], ["Si", 0.4671, 0.4707, 0.7541], ["N", 0.1458, 0.0307, 0.1847], ["N", 0.818, 0.717, 0.4777], ["Al", 0.5071, 0.5192, 0.1718], ["Al", 0.1227, 0.1555, 0.6371], ["N", 0.6163, 0.4345, 0.2364], ["N", 0.0139, 0.1104, 0.7461], ["N", 0.5395, 0.794, 0.9454], ["Al", 0.2548, 0.8211, 0.3466], ["N", 0.4155, 0.3813, 0.8522], ["Al", 0.6672, 0.5262, 0.9595], ["N", 0.0202, 0.361, 0.2332], ["Al", 0.3984, 0.1794, 0.6049], ["N", 0.5767, 0.9824, 0.6311], ["N", 0.1116, 0.8143, 0.5513], ["Si", 0.5914, 0.395, 0.3719], ["N", 0.0528, 0.1014, 0.9618], ["Al", 0.6539, 0.1676, 0.2712], ["N", 0.4735, 0.4707, 0.4193], ["Al", 0.0577, 0.9804, 0.831], ["N", 0.1046, 0.2829, 0.8645], ["Al", 0.8571, 0.4286, 0.8285], ["Al", 0.3116, 0.996, 0.5214], ["Al", 0.5433, 0.0673, 0.7603], ["Si", 0.6842, 0.8769, 0.2986], ["Al", 0.0413, 0.7946, 0.9561], ["Al", 0.2169, 0.8233, 0.6714], ["N", 0.7056, 0.5949, 0.6262], ["N", 0.2767, 0.142, 0.8711], ["N", 0.7749, 0.2689, 0.2093], ["Al", 0.2218, 0.3261, 0.4541], ["N", 0.0154, 0.4534, 0.9763], ["N", 0.1693, 0.7819, 0.2241], ["Al", 0.4991, 0.9415, 0.9313], ["Si", 0.6747, 0.452, 0.6139], ["Al", 0.8363, 0.8745, 0.4942], ["Al", 0.4797, 0.3748, 0.9924], ["N", 0.9789, 0.1529, 0.2682], ["N", 0.952, 0.8696, 0.8511], ["Si", 0.2237, 0.6366, 0.8759], ["Si", 0.4972, 0.9415, 0.2017], ["N", 0.2577, 0.6926, 0.745], ["N", 0.3659, 0.2961, 0.51], ["Al", 0.7166, 0.9661, 0.7081], ["N", 0.3314, 0.6471, 0.9749], ["Si", 0.3928, 0.2376, 0.8573], ["Si", 0.2874, 0.0297, 0.7746], ["Si", 0.7832, 0.2439, 0.7412], ["Al", 0.9867, 0.9957, 0.2633], ["N", 0.2064, 0.4999, 0.8193], ["N", 0.9414, 0.9471, 0.124], ["N", 0.5318, 0.7529, 0.6475], ["N", 0.1023, 0.2944, 0.5585], ["N", 0.6999, 0.4252, 0.4704], ["Si", 0.2446, 0.5588, 0.6893], ["N", 0.3686, 0.8861, 0.2469], ["Si", 0.6615, 0.3318, 0.1387], ["N", 0.2182, 0.4623, 0.3863], ["Al", 0.2309, 0.8889, 0.1376], ["Al", 0.0385, 0.6127, 0.7405], ["N", 0.1447, 0.8953, 0.0075], ["N", 0.5208, 0.7224, 0.423], ["N", 0.9937, 0.457, 0.7531], ["Si", 0.0994, 0.2267, 0.226], ["N", 0.6055, 0.0108, 0.29], ["Al", 0.6461, 0.7343, 0.5067], ["N", 0.8057, 0.8089, 0.2543], ["N", 0.2697, 0.0969, 0.6403], ["N", 0.3545, 0.8669, 0.5926], ["Si", 0.1702, 0.1942, 0.9555], ["N", 0.3853, 0.4324, 0.1074], ["N", 0.5895, 0.2062, 0.1407], ["N", 0.5405, 0.579, 0.8314], ["N", 0.149, 0.5494, 0.1577], ["N", 0.1861, 0.9337, 0.7712], ["N", 0.0274, 0.6373, 0.3318], ["N", 0.3681, 0.5085, 0.6436], ["N", 0.858, 0.9194, 0.6391], ["N", 0.5822, 0.2504, 0.3807], ["Al", 0.9454, 0.5913, 0.9793], ["N", 0.7575, 0.8095, 0.0322], ["Si", 0.8364, 0.4006, 0.4689], ["N", 0.374, 0.1698, 0.2296], ["Al", 0.0961, 0.493, 0.3041], ["Al", 0.1378, 0.6704, 0.4851], ["Si", 0.0636, 0.9971, 0.0662], ["N", 0.032, 0.0691, 0.5281], ["N", 0.6326, 0.3872, 0.0095], ["N", 0.1284, 0.5649, 0.6041], ["N", 0.1757, 0.2113, 0.3493], ["Al", 0.4638, 0.7415, 0.286], ["N", 0.0777, 0.6628, 0.8908], ["N", 0.4339, 0.0784, 0.473], ["N", 0.5661, 0.6094, 0.0539], ["N", 0.466, 0.192, 0.7434], ["N", 0.2094, 0.9649, 0.4073], ["Si", 0.4769, 0.6614, 0.9441], ["Al", 0.2486, 0.0775, 0.2939], ["N", 0.9207, 0.6876, 0.6859], ["Al", 0.4382, 0.2059, 0.3817], ["N", 0.3974, 0.6158, 0.2313], ["Al", 0.4145, 0.7298, 0.5318], ["N", 0.6387, 0.9974, 0.8587], ["Al", 0.6244, 0.752, 0.0776], ["Al", 0.0312, 0.2013, 0.4397], ["Al", 0.6988, 0.8612, 0.9048], ["N", 0.7599, 0.3776, 0.7052], ["N", 0.5785, 0.8181, 0.2098], ["N", 0.5435, 0.4116, 0.6439], ["Si", 0.0804, 0.6781, 0.1951], ["Al", 0.3266, 0.2922, 0.1317], ["Si", 0.8773, 0.8119, 0.7422], ["N", 0.9115, 0.4978, 0.5337], ["Si", 0.4717, 0.1443, 0.1063], ["Si", 0.9877, 0.1971, 0.8582], ["Si", 0.0785, 0.9338, 0.4777], ["N", 0.1727, 0.2669, 0.0945], ["Al", 0.6338, 0.6806, 0.7386], ["Si", 0.8451, 0.6225, 0.5834], ["N", 0.8981, 0.2884, 0.4168], ["Si", 0.8977, 0.2752, 0.2713], ["Al", 0.039, 0.4332, 0.604], ["N", 0.9636, 0.8999, 0.3904], ["N", 0.9697, 0.7121, 0.0933], ["N", 0.8646, 0.265, 0.8559]]}, "structure_after_r2scan": {"lattice_angstrom": [[11.834, -0.026, 0.063], [-0.026, 11.905, -0.025], [0.063, -0.025, 11.903]], "sites_fractional": [["N", 0.7708, 0.1218, 0.6739], ["N", 0.8114, 0.549, 0.9144], ["Si", 0.4351, 0.42, 0.5462], ["Al", 0.0861, 0.4137, 0.1002], ["N", 0.2892, 0.6919, 0.4377], ["N", 0.4739, 0.0042, 0.0739], ["Si", 0.0882, 0.4237, 0.8577], ["Al", 0.3448, 0.5538, 0.368], ["N", 0.4191, 0.9615, 0.7952], ["Al", 0.9124, 0.0633, 0.6378], ["N", 0.6904, 0.8945, 0.4453], ["Si", 0.4737, 0.8836, 0.6737], ["N", 0.4171, 0.2295, 0.0057], ["Al", 0.575, 0.0026, 0.4713], ["N", 0.732, 0.8008, 0.7687], ["Al", 0.9082, 0.74, 0.3521], ["Al", 0.303, 0.5697, 0.1156], ["Si", 0.8641, 0.8224, 0.1215], ["Si", 0.4654, 0.4697, 0.7543], ["N", 0.1452, 0.0295, 0.1848], ["N", 0.8161, 0.7176, 0.4789], ["Al", 0.5073, 0.5186, 0.1713], ["Al", 0.1221, 0.1562, 0.6364], ["N", 0.6173, 0.4355, 0.2347], ["N", 0.0119, 0.1109, 0.7456], ["N", 0.5392, 0.7943, 0.946], ["Al", 0.2559, 0.8209, 0.3468], ["N", 0.4144, 0.3802, 0.8532], ["Al", 0.6675, 0.5259, 0.9586], ["N", 0.0207, 0.361, 0.2344], ["Al", 0.3995, 0.1799, 0.6053], ["N", 0.5771, 0.9822, 0.6313], ["N", 0.112, 0.8159, 0.5521], ["Si", 0.5927, 0.396, 0.3708], ["N", 0.0517, 0.0991, 0.961], ["Al", 0.656, 0.1682, 0.2697], ["N", 0.4739, 0.4712, 0.4195], ["Al", 0.0542, 0.9815, 0.8288], ["N", 0.1038, 0.2821, 0.8655], ["Al", 0.8553, 0.4265, 0.8278], ["Al", 0.3122, 0.9976, 0.5213], ["Al", 0.5439, 0.0672, 0.7611], ["Si", 0.6844, 0.8776, 0.2986], ["Al", 0.0407, 0.7947, 0.9561], ["Al", 0.217, 0.8239, 0.6724], ["N", 0.7056, 0.5933, 0.628], ["N", 0.277, 0.1416, 0.8734], ["N", 0.776, 0.2714, 0.209], ["Al", 0.2215, 0.3267, 0.4536], ["N", 0.0173, 0.4535, 0.9786], ["N", 0.17, 0.7806, 0.2259], ["Al", 0.4989, 0.9417, 0.9314], ["Si", 0.675, 0.4512, 0.6139], ["Al", 0.8375, 0.8754, 0.4949], ["Al", 0.4793, 0.3749, 0.9921], ["N", 0.9779, 0.1528, 0.2683], ["N", 0.951, 0.8689, 0.852], ["Si", 0.2233, 0.6373, 0.8759], ["Si", 0.4982, 0.9417, 0.2007], ["N", 0.2595, 0.6935, 0.7454], ["N", 0.3656, 0.2952, 0.509], ["Al", 0.7165, 0.9647, 0.7084], ["N", 0.3303, 0.6465, 0.9758], ["Si", 0.3932, 0.2367, 0.8582], ["Si", 0.2866, 0.0303, 0.7751], ["Si", 0.7813, 0.2425, 0.7407], ["Al", 0.9877, 0.9955, 0.2632], ["N", 0.2058, 0.501, 0.8192], ["N", 0.9407, 0.9464, 0.125], ["N", 0.5311, 0.7538, 0.6441], ["N", 0.1015, 0.2945, 0.5589], ["N", 0.7002, 0.4258, 0.4698], ["Si", 0.2444, 0.56, 0.6893], ["N", 0.3691, 0.8839, 0.2444], ["Si", 0.6626, 0.332, 0.1369], ["N", 0.2179, 0.462, 0.3856], ["Al", 0.2309, 0.888, 0.1387], ["Al", 0.036, 0.6113, 0.7421], ["N", 0.1461, 0.8928, 0.009], ["N", 0.5236, 0.7276, 0.4196], ["N", 0.9933, 0.4556, 0.7544], ["Si", 0.099, 0.2277, 0.2266], ["N", 0.6063, 0.0112, 0.2889], ["Al", 0.647, 0.7376, 0.5059], ["N", 0.8052, 0.8073, 0.2543], ["N", 0.2691, 0.0979, 0.6413], ["N", 0.3546, 0.8693, 0.5925], ["Si", 0.1683, 0.1936, 0.9562], ["N", 0.385, 0.432, 0.1078], ["N", 0.5934, 0.2047, 0.1387], ["N", 0.5389, 0.5795, 0.8301], ["N", 0.1489, 0.5495, 0.1591], ["N", 0.1845, 0.9345, 0.7718], ["N", 0.0256, 0.637, 0.3322], ["N", 0.366, 0.5042, 0.6451], ["N", 0.8591, 0.9188, 0.6399], ["N", 0.5831, 0.2515, 0.3788], ["Al", 0.9466, 0.5904, 0.9796], ["N", 0.7585, 0.809, 0.0305], ["Si", 0.8368, 0.4002, 0.4702], ["N", 0.3747, 0.1695, 0.2295], ["Al", 0.0958, 0.4941, 0.3049], ["Al", 0.1379, 0.6717, 0.4884], ["Si", 0.064, 0.9954, 0.0658], ["N", 0.0328, 0.0692, 0.5278], ["N", 0.6326, 0.3868, 0.0077], ["N", 0.1275, 0.5662, 0.6063], ["N", 0.175, 0.2121, 0.3492], ["Al", 0.4644, 0.7422, 0.2839], ["N", 0.0765, 0.6633, 0.8899], ["N", 0.4362, 0.0796, 0.4743], ["N", 0.5655, 0.6091, 0.0528], ["N", 0.4671, 0.1917, 0.7435], ["N", 0.2109, 0.9656, 0.4069], ["Si", 0.4763, 0.6613, 0.9444], ["Al", 0.2474, 0.0786, 0.293], ["N", 0.9207, 0.6877, 0.6856], ["Al", 0.4389, 0.206, 0.3816], ["N", 0.3981, 0.6154, 0.2318], ["Al", 0.4154, 0.7349, 0.5277], ["N", 0.6385, 0.9965, 0.8585], ["Al", 0.6247, 0.7514, 0.0763], ["Al", 0.031, 0.2012, 0.4398], ["Al", 0.6986, 0.8612, 0.9046], ["N", 0.7603, 0.3758, 0.7034], ["N", 0.58, 0.8194, 0.2078], ["N", 0.5429, 0.4107, 0.6438], ["Si", 0.08, 0.678, 0.1955], ["Al", 0.3272, 0.2911, 0.1317], ["Si", 0.8767, 0.8114, 0.7426], ["N", 0.9121, 0.4982, 0.5339], ["Si", 0.4737, 0.1444, 0.1063], ["Si", 0.9857, 0.1968, 0.8585], ["Si", 0.0792, 0.934, 0.4776], ["N", 0.1723, 0.2659, 0.0942], ["Al", 0.6309, 0.6811, 0.7362], ["Si", 0.8444, 0.6226, 0.5836], ["N", 0.8974, 0.2872, 0.4185], ["Si", 0.8976, 0.2749, 0.273], ["Al", 0.0389, 0.4332, 0.6046], ["N", 0.9648, 0.8995, 0.3903], ["N", 0.97, 0.7116, 0.0935], ["N", 0.8617, 0.2641, 0.8558]]}, "run_times": ["r²SCAN and HSE06 on the channel's crystal in our DFT code (8 atoms): 26 s on 16 vCPUs (Intel Xeon).", "melt, quench and vibrations of the glass with PET-MAD, 6 runs (143 atoms): 4,135 to 4,321 s each on 4 vCPUs (AMD EPYC).", "r²SCAN relaxation of the glass in our DFT code, 6 runs (143 atoms): 68 to 460 s each on 16 vCPUs (AMD EPYC).", "levels of the glass in our DFT code, once with HSE06 and twice with dielectric-dependent PBE0, 6 runs (143 atoms): 167 to 442 s each on 16 vCPUs (AMD EPYC, Intel Xeon).", "melt and quench of the insulator on the channel with PET-MAD, 10 runs (263 atoms): 543 to 1,493 s each on 16 vCPUs (AMD EPYC, Intel Xeon).", "r²SCAN relaxation of the stack in our DFT code, 10 runs (263 atoms): 95 to 494 s each on 16 vCPUs (AMD EPYC, Intel Xeon)."]}